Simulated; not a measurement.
{"formula": "Cr4RhPd", "space_group": "F-43m", "property": "magnetic ordering temperature, exchange couplings and magnons", "method": {"name": "r²SCAN linear response, with a classical Monte Carlo", "program": "The DFT code and UppASD 6.0.2"}, "notes": ["The spins are turned slightly, with all the electrons free to relax, and the energy is mapped on E = −Σ J e·e over pairs of unit vectors, so a positive J favours parallel spins.", "The response is on a k-mesh of 500 points, with 132 empty bands and a smearing of 0.1 eV.", "The model leaves out anisotropy, which can hold a collinear order against a small gain.", "The Curie–Weiss temperature is much rougher than an ordering temperature, and can have the wrong sign where couplings compete.", "A coupling's neighbours are the number of such pairs that an atom of its first site has, on average.", "The remaining notes are on the crystal's structure and ground state.", "r²SCAN can give a metal moments that are too large, or that the real one lacks, and can choose the wrong order."], "caution": "Some of these results are doubtful; see the notes after them.", "structure": {"cell": {"a": 6.889}, "sites": [["Cr", "16e", 0.6246, 0.6246, 0.6246], ["Rh", "4a", 0, 0, 0], ["Pd", "4c", 0.25, 0.25, 0.25]], "relaxed_in": "r²SCAN", "starting_structure": "a calculated one from the Alexandria database"}, "values": {"neel_temperature_K": null, "mean_field_temperature_K": null, "curie_weiss_temperature_K": -3700, "model_keeps_the_order": false, "magnon_bandwidth_meV": null, "mean_spins_with_what_they_induce_μB": {"Cr": 2.7}, "chief_couplings": [{"pair": "Cr–Cr", "distance_Å": 2.43, "neighbours": 3, "spins": "67% opposed", "J_meV": {"from": -220.0, "to": -127.8}}, {"pair": "Cr–Cr", "distance_Å": 2.44, "neighbours": 2, "spins": "opposed", "J_meV": -166.1}, {"pair": "Cr–Cr", "distance_Å": 2.44, "neighbours": 1, "spins": "parallel", "J_meV": -102.5}, {"pair": "Cr–Cr", "distance_Å": 4.22, "neighbours": 12, "spins": "33% opposed", "J_meV": {"from": -9.0, "to": 3.6}}, {"pair": "Cr–Cr", "distance_Å": 4.87, "neighbours": 12, "spins": "67% opposed", "J_meV": {"from": -3.2, "to": 5.0}}, {"pair": "Cr–Cr", "distance_Å": 5.45, "neighbours": 12, "spins": "67% opposed", "J_meV": {"from": -5.6, "to": 5.6}}, {"pair": "Cr–Cr", "distance_Å": 7.31, "neighbours": 18, "spins": "67% opposed", "J_meV": {"from": -2.8, "to": 3.0}}]}, "ground_state": {"method": "r²SCAN", "program": "dft", "energy_above_hull_meV_per_atom": 327, "magnetic_order": "antiferromagnetic"}, "notes_on_the_results": {"notes": ["With all its spins parallel, the crystal lies 30 meV per spin above this order in r²SCAN, which is far less than in the model. So its spins don't follow the model, and none of these values can be relied on.", "In this calculation it is a metal.", "All of one atom's couplings add up to: Cr +525 meV. In such a sum each counts as positive where it favours this order. The model fades them out between 7 and 14 Å, and each sum is of the faded ones, though the chief couplings are given whole. Pairs that the crystal's symmetry relates have different couplings in this order, which no Heisenberg model on a rigid lattice would give. One cause may be that the order strains the cell, so that the pairs' lengths differ from those listed by up to 0.16 Å. The couplings are therefore averaged for all but the magnons, and then add up to: Cr +322 meV. In the model, parallel spins lie 639 meV per spin above this order, with the structure held.", "Cooled in UppASD, the model ends in another collinear order, 6.3 meV per spin below this order. That gain is 3.8% of the cooled state's energy. In that state the Cr–Cr pairs at 2.43 Å that are opposed in this order have a mean cosine of 0.00, and the Cr–Cr pairs at 2.43 Å that are parallel in this order have a mean cosine of −1.00.", "In a classical Monte Carlo (UppASD) the cooled state orders at 100 K, against 1290 K in mean field. Since that state isn't the collinear order that was calculated, neither of its temperatures is given as a value. Couplings from small turns may not hold so far from the calculated order, so they suggest only that turning some spins would lower it.", "The remaining notes are on the crystal's structure and ground state.", "In its magnetic order, a distortion strains the crystal by up to 2.0% and shifts atoms by up to 0.05 Å, which is averaged out in the structure that is given."]}, "run_times": {"this_property": ["r²SCAN single point (12 atoms, 96 k-points, spin-polarised, light settings): 23 s on 4 vCPUs (Intel Xeon).", "r²SCAN single point with exchange couplings (12 atoms, 500 k-points, spin-polarised): 76 min on 16 vCPUs (Intel Xeon).", "UppASD, classical Heisenberg Monte Carlo temperature scan with the model's ground state and spin waves (8 spins and 2,272 couplings per cell, supercells of some thousands of spins): 35 s on 16 vCPUs (AMD EPYC).", "Together these used 20 vCPU-hours."]}}